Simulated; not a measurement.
{"material": "amorphous SiO₂/largely crystalline HfO₂ with an oxide layer of 75% Ca and 25% P", "family": "dipole layers between amorphous silica and largely crystalline hafnia", "design": {"dopant": "P", "codopant": "Ca", "share": 75}, "added_cations_1e14_per_cm2": {"Ca": 5.44, "P": 1.81}, "method": "Learned potentials made this structure. NEP89 quenched the two films, and PET-MAD relaxed them, and then, with every mass set to 25 u, melted the middle of the stack at 5000 K, held it at 3200 K for 4.5 ps, cooled it to 1400 K in 9 ps and then to 100 K, and relaxed it. r²SCAN at 500 eV (PAW, Γ point, dipole correction) then relaxed it for up to 12 steps, towards 0.12 eV/Å. Atoms tagged 0 stayed where the potentials put them, and those tagged 2 moved as one body. The undoped stacks' and crystalline oxides' values were calculated beforehand in the DFT code, with the same PAW files. A threshold shift is the vacuum step of a blank, which is the same stack with a layer of HfO₂, less this stack's. In trials with P alone, no chain of bonds joined the silica to the hafnia in 3 of 16 cells. The shift of such a cell is that of two separate faces with the oxide between them, and not of a bonded gate stack.", "check_against_measurements": "This method missed its check: for six elements, differences between mean shifts were 0.32 V off, where 0.25 was allowed and predicting no change gives 0.44. That supports a large change's direction, and not its size. The other quantities are unchecked. No measured shift was compared for Ca. No measured shift was compared for P.", "limits": "There is no silicon channel, gate metal or fixed charge, and the layer was put at the interface by hand. The potentials have no explicit long-range electrostatics. PET-MAD's energies favour large dipoles more than r²SCAN's do, so it probably exaggerates differences between layers. The slab's free faces can set its gap. The melt's height is fixed by an assumed volume for each oxide, which the added thickness mostly repeats.", "note": "This is one small glass. Its step scatters from glass to glass by 0.6 to 1.2 V, depending on the layer, so only the mean of many is a prediction. A state's shares are as the DFT code divides it among the atoms, and another division would give other shares.", "zero_of_the_shifts": "The blank only adds HfO₂ to HfO₂, which should shift nothing, yet its vacuum step lies 0.26 ± 0.05 V from that of the stack with no layer, for an unknown cause. So the zero of these shifts is unsure by about that much, and those from the blank were mostly more negative than the measured ones.", "threshold_shift_of_all_cells_V": {"mean": -0.69, "standard_error": 0.088, "cells": 128, "mean_from_the_stack_with_no_layer": -0.425}, "r2SCAN": {"vacuum_step_hafnia_less_silica_eV": 0.089, "slab_gap_eV": 4.11, "highest_filled_state_shares": {"O": 0.95, "Si": 0.0, "Hf": 0.05, "Ca": 0.0, "P": 0.0}, "lowest_empty_state_shares": {"O": 0.68, "Si": 0.31, "Hf": 0.01, "Ca": 0.01, "P": 0.0}, "threshold_shift_V": -1.911, "largest_force_left_eV_per_angstrom": 0.072, "dopants": {"Ca": {"effective_coordination_number": 5.0, "oxygen_bond_angstrom": 2.341, "share_of_its_oxygens_on_Si": 0.34, "share_of_its_oxygens_on_Hf": 0.76}, "P": {"effective_coordination_number": 3.94, "oxygen_bond_angstrom": 1.534, "share_of_its_oxygens_on_Si": 0.5, "share_of_its_oxygens_on_Hf": 0.38}}, "Si_O_Si_bridges": 41, "oxygens_on_one_Si": 14, "O_O_bonds": 0}, "structure_from_the_learned_potentials": {"cell_angstrom": [10.5, 10.5, 29.0], "elements": "O O Si O O O O O O Si Si Si Si O O Si O Si O O O Si Si O O Si O O Si O O O O Si O Si Si O O Si O O O O O O O O Si O O O Si O O O O Si Si Si Si O Si Si O O O O O Si O O Hf O O Hf O Hf Hf O O O Hf Hf O O Hf O Hf O Hf O O O Hf O Hf O O O O O Hf O O O O O O O O O O O O O O O O Hf O O Hf Hf O O O Hf O O Hf Hf O O O Hf O O Hf Hf O Hf Hf Hf Ca O O O O O P O O O Ca O O Ca P O Ca Ca Ca", "tags": "1100100101001000111011101110101010011110011010010110010101100001001110102121212121212111222222121111122122221112111121111112112222112222122121221111111111111111111", "positions_angstrom": [[10.043, 4.853, 10.771], [4.514, 8.343, 10.076], [0.344, 5.976, 6.308], [9.718, 9.804, 5.496], [5.057, 1.779, 10.117], [4.152, 6.838, 7.994], [7.251, 0.693, 5.38], [7.62, 4.727, 11.885], [0.529, 8.757, 7.615], [7.605, 0.338, 11.337], [0.458, 9.596, 8.987], [3.5, 6.407, 6.567], [4.684, 8.076, 14.486], [6.832, 5.11, 6.858], [0.654, 3.058, 8.039], [5.507, 4.121, 6.726], [7.065, 10.445, 9.862], [9.196, 8.506, 11.214], [7.914, 5.477, 9.273], [6.113, 8.684, 8.0], [0.669, 0.228, 12.617], [4.284, 3.054, 9.47], [8.45, 5.475, 10.797], [4.323, 5.068, 6.111], [0.084, 8.274, 12.017], [1.456, 8.014, 11.201], [6.129, 0.54, 15.449], [5.189, 3.599, 8.234], [1.213, 2.063, 9.162], [5.562, 2.706, 5.854], [5.125, 8.023, 12.836], [8.28, 10.356, 7.584], [6.064, 2.905, 16.728], [6.818, 10.139, 8.267], [4.544, 0.043, 5.464], [3.442, 3.873, 12.144], [5.308, 1.902, 15.629], [4.156, 10.269, 11.734], [9.579, 9.206, 9.803], [5.759, 1.071, 6.017], [3.595, 9.379, 7.615], [6.154, 8.262, 15.183], [8.823, 1.394, 11.592], [9.48, 6.137, 7.237], [3.765, 2.257, 12.334], [8.721, 3.647, 7.588], [3.735, 7.748, 5.605], [1.63, 9.012, 9.948], [0.486, 8.895, 5.981], [0.643, 2.118, 10.672], [8.504, 7.065, 11.186], [1.92, 6.02, 6.785], [4.563, 8.34, 8.419], [1.854, 4.163, 11.618], [1.916, 9.595, 5.536], [2.804, 2.42, 9.136], [0.292, 7.362, 5.411], [4.212, 8.662, 11.652], [4.778, 1.221, 11.605], [8.717, 0.44, 6.112], [3.476, 9.358, 5.986], [0.119, 4.393, 5.829], [10.071, 3.192, 6.823], [10.473, 1.479, 12.01], [9.642, 1.796, 6.111], [0.574, 0.648, 8.611], [2.736, 8.15, 12.131], [3.646, 4.664, 13.511], [4.189, 4.168, 10.687], [8.234, 5.179, 7.725], [8.13, 9.441, 12.022], [5.866, 0.78, 7.614], [6.648, 6.01, 22.093], [4.173, 6.611, 15.099], [4.899, 7.124, 21.802], [5.058, 4.77, 15.428], [6.646, 4.637, 23.565], [5.036, 4.725, 19.381], [1.4, 3.346, 23.193], [5.427, 2.952, 14.383], [3.15, 4.637, 23.564], [6.686, 5.856, 19.961], [8.399, 8.597, 23.189], [3.177, 1.684, 18.029], [1.401, 9.852, 21.606], [10.474, 8.508, 18.737], [8.461, 4.638, 19.486], [6.816, 3.417, 19.582], [3.148, 6.01, 22.09], [3.148, 9.887, 23.565], [10.149, 0.764, 22.089], [10.149, 4.64, 23.566], [3.149, 2.196, 23.62], [6.649, 7.446, 23.618], [1.431, 9.697, 19.432], [1.4, 4.601, 21.609], [8.621, 4.495, 16.171], [10.157, 3.373, 19.758], [1.13, 7.864, 15.929], [8.698, 3.086, 17.749], [1.418, 0.494, 17.886], [8.397, 4.602, 21.61], [8.399, 3.346, 23.193], [6.256, 8.727, 18.372], [10.149, 2.198, 23.617], [3.148, 7.446, 23.616], [4.899, 1.875, 21.802], [10.149, 7.449, 23.617], [10.224, 0.569, 19.883], [3.15, 8.64, 18.982], [4.992, 0.507, 17.922], [8.397, 9.851, 21.605], [0.169, 3.714, 15.535], [10.138, 5.872, 20.02], [6.513, 0.504, 20.014], [3.151, 0.55, 19.915], [8.398, 7.126, 21.801], [1.616, 3.037, 18.278], [4.682, 5.244, 17.374], [6.626, 1.844, 18.415], [3.161, 5.547, 19.859], [0.142, 1.196, 15.366], [10.336, 1.934, 18.398], [6.648, 0.761, 22.092], [7.994, 0.464, 17.756], [4.41, 2.886, 18.989], [10.148, 9.89, 23.559], [1.4, 8.596, 23.189], [4.898, 9.848, 21.608], [1.4, 1.878, 21.802], [6.898, 9.554, 16.638], [1.26, 4.789, 19.397], [4.9, 4.599, 21.607], [6.65, 2.196, 23.618], [6.649, 9.887, 23.564], [4.899, 8.594, 23.191], [8.655, 5.737, 17.773], [8.398, 1.877, 21.801], [3.148, 0.761, 22.093], [10.135, 7.31, 17.103], [1.398, 7.126, 21.8], [4.866, 9.723, 19.47], [10.148, 6.012, 22.093], [4.9, 3.345, 23.191], [1.333, 5.702, 14.933], [8.58, 8.502, 16.345], [8.602, 2.702, 14.886], [1.408, 6.445, 10.676], [1.163, 5.873, 17.691], [9.585, 6.067, 15.406], [10.144, 2.476, 14.772], [3.727, 1.907, 16.088], [0.466, 5.774, 12.928], [6.965, 5.202, 15.154], [7.96, 7.211, 14.352], [6.356, 1.054, 12.154], [10.431, 2.656, 13.222], [7.277, 3.019, 13.11], [0.806, 5.289, 11.566], [3.596, 9.156, 14.844], [3.121, 7.121, 17.302], [1.506, 9.865, 14.632], [8.4, 9.402, 19.444]]}, "structure_after_r2SCAN": {"cell_angstrom": [10.5, 10.5, 29.0], "elements": "O O Si O O O O O O Si Si Si Si O O Si O Si O O O Si Si O O Si O O Si O O O O Si O Si Si O O Si O O O O O O O O Si O O O Si O O O O Si Si Si Si O Si Si O O O O O Si O O Hf O O Hf O Hf Hf O O O Hf Hf O O Hf O Hf O Hf O O O Hf O Hf O O O O O Hf O O O O O O O O O O O O O O O O Hf O O Hf Hf O O O Hf O O Hf Hf O O O Hf O O Hf Hf O Hf Hf Hf Ca O O O O O P O O O Ca O O Ca P O Ca Ca Ca", "tags": "1100100101001000111011101110101010011110011010010110010101100001001110102121212121212111222222121111122122221112111121111112112222112222122121221111111111111111111", "positions_angstrom": [[10.062, 4.888, 10.577], [4.509, 8.414, 10.034], [0.344, 5.976, 6.308], [9.718, 9.804, 5.496], [5.101, 1.902, 10.143], [4.152, 6.838, 7.994], [7.251, 0.693, 5.38], [7.643, 4.651, 11.723], [0.529, 8.757, 7.615], [7.541, 0.292, 11.342], [0.458, 9.596, 8.987], [3.5, 6.407, 6.567], [4.772, 8.662, 14.296], [6.832, 5.11, 6.858], [0.654, 3.058, 8.039], [5.507, 4.121, 6.726], [7.052, 10.413, 9.856], [9.23, 8.499, 11.179], [7.881, 5.566, 9.224], [6.113, 8.684, 8.0], [0.562, 0.36, 12.789], [4.274, 3.121, 9.476], [8.472, 5.488, 10.725], [4.323, 5.068, 6.111], [0.126, 8.34, 11.972], [1.488, 8.025, 11.163], [6.392, 1.257, 14.95], [5.189, 3.599, 8.234], [1.209, 2.062, 9.17], [5.562, 2.706, 5.854], [5.244, 8.48, 12.674], [8.28, 10.356, 7.584], [6.123, 3.582, 16.269], [6.818, 10.139, 8.267], [4.544, 0.043, 5.464], [3.434, 4.041, 12.079], [5.427, 2.524, 15.185], [3.875, 10.445, 11.5], [9.57, 9.21, 9.77], [5.759, 1.071, 6.017], [3.595, 9.379, 7.615], [6.212, 8.906, 15.018], [8.749, 1.374, 11.598], [9.48, 6.137, 7.237], [3.755, 2.417, 12.326], [8.721, 3.647, 7.588], [3.735, 7.748, 5.605], [1.649, 9.064, 9.938], [0.486, 8.895, 5.981], [0.585, 2.088, 10.657], [8.55, 7.062, 11.168], [1.92, 6.02, 6.785], [4.563, 8.34, 8.419], [1.854, 4.193, 11.436], [1.916, 9.595, 5.536], [2.8, 2.436, 9.17], [0.292, 7.362, 5.411], [4.157, 8.854, 11.552], [4.696, 1.308, 11.585], [8.717, 0.44, 6.112], [3.476, 9.358, 5.986], [0.119, 4.393, 5.829], [10.071, 3.192, 6.823], [10.406, 1.541, 12.025], [9.642, 1.796, 6.111], [0.574, 0.648, 8.611], [2.792, 8.12, 12.069], [3.515, 5.017, 13.338], [4.195, 4.289, 10.625], [8.234, 5.179, 7.725], [8.15, 9.415, 12.015], [5.866, 0.78, 7.614], [6.86, 6.719, 21.601], [4.207, 7.19, 14.796], [5.111, 7.832, 21.31], [5.206, 5.37, 15.064], [6.858, 5.346, 23.073], [5.242, 5.376, 18.964], [1.612, 4.055, 22.701], [5.55, 3.582, 13.94], [3.362, 5.346, 23.072], [6.873, 6.542, 19.474], [8.611, 9.305, 22.697], [3.384, 2.323, 17.58], [1.614, 10.56, 21.114], [10.699, 9.148, 18.353], [8.654, 5.298, 19.018], [6.989, 4.099, 19.2], [3.36, 6.719, 21.598], [3.36, 10.596, 23.073], [10.361, 1.472, 21.597], [10.361, 5.348, 23.074], [3.361, 2.905, 23.127], [6.861, 8.155, 23.126], [1.667, 10.35, 18.969], [1.612, 5.31, 21.117], [8.727, 5.261, 15.735], [10.337, 4.001, 19.19], [1.334, 8.509, 15.652], [8.758, 3.806, 17.325], [1.688, 1.032, 17.334], [8.609, 5.31, 21.118], [8.611, 4.055, 22.7], [6.532, 9.406, 18.03], [10.361, 2.907, 23.125], [3.36, 8.155, 23.123], [5.111, 2.584, 21.31], [10.361, 8.158, 23.125], [10.474, 1.244, 19.349], [3.392, 9.304, 18.574], [5.27, 1.124, 17.395], [8.609, 10.56, 21.113], [0.239, 4.384, 15.118], [10.352, 6.511, 19.522], [6.712, 1.24, 19.529], [3.365, 1.24, 19.418], [8.61, 7.834, 21.309], [1.811, 3.611, 17.778], [4.865, 5.868, 16.979], [6.837, 2.592, 17.962], [3.341, 6.227, 19.344], [0.069, 1.935, 15.479], [10.487, 2.527, 17.805], [6.86, 1.469, 21.6], [8.24, 1.201, 17.324], [4.639, 3.519, 18.512], [10.36, 10.598, 23.066], [1.612, 9.305, 22.697], [5.11, 10.557, 21.116], [1.612, 2.586, 21.31], [7.06, 10.297, 16.298], [1.437, 5.362, 18.928], [5.112, 5.308, 21.115], [6.862, 2.905, 23.126], [6.861, 10.596, 23.072], [5.111, 9.303, 22.699], [8.789, 6.455, 17.343], [8.61, 2.586, 21.309], [3.36, 1.469, 21.601], [10.307, 7.952, 16.746], [1.61, 7.835, 21.308], [5.106, 10.406, 19.015], [10.36, 6.72, 21.601], [5.112, 4.054, 22.699], [1.559, 6.351, 14.598], [8.743, 9.218, 16.023], [8.617, 3.363, 14.662], [1.412, 6.503, 10.527], [1.305, 6.413, 17.21], [9.743, 6.803, 15.002], [10.131, 3.083, 14.596], [3.85, 2.434, 15.601], [0.46, 5.817, 12.74], [7.058, 5.969, 14.823], [8.05, 7.986, 14.123], [6.247, 0.936, 12.129], [10.39, 2.862, 13.061], [7.362, 2.936, 12.895], [0.811, 5.319, 11.397], [3.731, 9.81, 14.534], [3.289, 7.628, 17.083], [1.691, 10.606, 14.843], [8.647, 10.096, 18.982]]}, "run_times": ["melt and quench of 2 cells with the learned potential PET-MAD, 64 runs (163 atoms): 2,156 to 5,299 s each on 4 vCPUs (AMD EPYC, Intel Xeon).", "r²SCAN relaxation, 128 runs (163 atoms): 114 to 1,486 s each on 16 vCPUs (AMD EPYC, Intel Xeon).", "HSE06 single point, 4 runs (163 atoms): 415 to 686 s each on 16 vCPUs (AMD EPYC, Intel Xeon)."]}